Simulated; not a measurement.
{"formula": "LiVSi2O6", "space_group": "C2/c", "property": "dielectric response", "method": {"name": "r²SCAN+U (U = 1 eV on V) finite displacements for the vibrations and the Born charges, by forces and Berry phases, and HSE06 perturbation theory for the electronic permittivity, at 0 K, in its magnetic order", "program": "dft", "known_error": "In our tests of this method on magnetic insulators in which HSE06 gave a value, most of them with a U, the electronic permittivity was typically 5% from the measured one (12 crystals, whose mean errors reached 10%), and the static one typically 7% (15, many measured at room temperature, whose mean errors reached 21%)."}, "notes": ["Perturbation theory here doesn't take r²SCAN with spin, so the electronic permittivity is HSE06's, on the same structure.", "The indices and the reflectance, at normal incidence, hold well below the gap and above the vibrations, and the polarisability is by Clausius and Mossotti's relation. A single permittivity is a mean over directions, and the single index and the reflectance follow from the mean electronic permittivity. The principal indices are listed lowest first, and the birefringence is their spread.", "Tensors have x along a and y in the plane of a and b, and a Born tensor is that of the atom at its site's listed position, with a row for each direction of the field. An element's sites are numbered in the structure's order.", "The listed frequencies are harmonic, at Γ and transverse, with each degenerate set given once. Stability away from Γ wasn't calculated.", "The remaining notes are on the crystal's structure and ground state.", "In our tests on oxides, the gap in r²SCAN with a U missed measured ones by 0.5 eV on average, and was about as often too wide as too narrow.", "r²SCAN+U can choose the wrong magnetic order, or give one to a crystal that really has none."], "values": {"static_permittivity": 8.55, "electronic_permittivity": 3.09, "ionic_permittivity": 5.46, "refractive_index": 1.76, "principal_refractive_indices": [1.726, 1.769, 1.782], "birefringence": 0.056, "reflectance_below_the_gap": 0.076, "electronic_polarisability_Å3_per_formula_unit": 10.2, "static_permittivity_tensor": [[8.41, 0, 0.1], [0, 9.2, 0], [0.1, 0, 8.05]], "electronic_permittivity_tensor": [[3.16, 0, -0.06], [0, 3.13, 0], [-0.06, 0, 3.0]], "born_charges_e": [{"site": "Li", "mean": 1.13, "tensor": [[1.0, 0, -0.02], [0, 1.17, 0], [0.04, 0, 1.22]]}, {"site": "V", "mean": 3.4, "tensor": [[3.73, 0, -0.48], [0, 3.62, 0], [-0.4, 0, 2.85]]}, {"site": "Si", "mean": 3.56, "tensor": [[3.63, -0.73, 0.13], [-0.51, 3.58, -0.32], [0.01, -0.07, 3.48]]}, {"site": "O1", "mean": -1.94, "tensor": [[-2.29, 0.49, -0.25], [0.49, -1.63, -0.16], [-0.22, -0.15, -1.91]]}, {"site": "O2", "mean": -2.01, "tensor": [[-2.12, 1.13, 0.08], [1.07, -2.62, 0.05], [0.12, -0.02, -1.3]]}, {"site": "O3", "mean": -1.88, "tensor": [[-1.59, 0.32, 0.29], [0.27, -1.73, -0.7], [0.27, -0.71, -2.31]]}], "infrared_active_frequencies_cm-1": [84, 187, 224, 265, 283, 284, 291, 292, 331, 349, 386, 394, 412, 413, 475, 478, 504, 545, 573, 635, 773, 880, 885, 998, 1006, 1029, 1084], "permittivity_that_each_adds": [0.03, 0.66, 0.14, 0.7, 0.22, 0.16, 0.21, 0.36, 0.0, 0.36, 0.04, 0.13, 0.19, 0.11, 0.37, 0.65, 0.0, 0.08, 0.08, 0.07, 0.0, 0.01, 0.32, 0.13, 0.23, 0.14, 0.05], "other_optical_frequencies_cm-1": [95, 139, 174, 182, 203, 226, 251, 254, 277, 305, 311, 323, 328, 354, 376, 390, 401, 487, 503, 513, 566, 576, 678, 775, 862, 939, 974, 1019, 1044, 1092], "highest_polar_longitudinal_frequency_cm-1": 1185}, "structure": {"cell": {"a": 9.647, "b": 8.597, "c": 5.32, "beta": 109.63}, "sites": [["Li", "4e", 0, 0.2402, 0.25], ["V", "4e", 0, 0.5933, 0.25], ["Si", "8f", 0.2025, 0.0909, 0.7289], ["O", "8f", 0.1176, 0.4122, 0.1581], ["O", "8f", 0.1288, 0.2597, 0.6675], ["O", "8f", 0.1444, 0.0007, 0.4425]], "relaxed_in": "r²SCAN+U (U = 1 eV on V)", "starting_structure": "a measured one from the Crystallography Open Database"}, "ground_state": {"method": "r²SCAN+U", "program": "dft", "energy_above_hull_meV_per_atom": 0, "magnetic_order": "antiferromagnetic"}, "notes_on_the_results": {"notes": ["Of the 5.46 that the ions add to the mean permittivity, 0.70 comes from the vibration at 265 cm⁻¹ (kinetic energy 44% Li, 37% O and 11% V), 0.66 from that at 187 cm⁻¹ (64% O and 19% V) and 0.65 from that at 478 cm⁻¹ (73% O, 15% V and 11% Si). The polar vibrations' mean frequency, weighted by what each adds and taken over inverse squares, is 313 cm⁻¹. That leaves out those under 187 cm⁻¹, which together add only 0.03.", "The lowest optical vibration's kinetic energy is 86% O, and the highest one's 88% O and 12% Si.", "The structure's symmetry forbids piezoelectricity.", "For comparison, the crystal was relaxed again and calculated wholly in PBEsol, with a U of 2.4 eV on V. Its volume there is 0.1% larger. Its gap on the k-mesh is then 1.83 eV. That gives a mean electronic permittivity of 3.47 and a static one of 9.32, with the lowest vibration at 77 cm⁻¹. That relaxation, and any run in PBEsol with phonons or Berry phases, count in this record's times, but not in its values."]}, "run_times": {"this_property": ["r²SCAN+U finite-difference Γ-point phonons with their ground state (20 atoms, 75 k-points, spin-polarised): 13 min on 16 vCPUs (AMD EPYC).", "r²SCAN+U single point with Berry-phase polarisation, 31 runs (20 atoms, 150 k-points, spin-polarised): 17 to 39 s each on 16 vCPUs (AMD EPYC), summing to 17 min.", "HSE06 single point (20 atoms, 24 k-points, spin-polarised): 3.1 min on 16 vCPUs (AMD EPYC).", "HSE06 DFPT permittivity and Born charges with their ground state (20 atoms, 24 k-points, further k-points of its own for the field's response, spin-polarised): 4.2 min on 32 vCPUs (AMD EPYC).", "PBEsol+U single point, 4 runs (20 atoms, spin-polarised): from 9 s (30 k-points, light settings) to 22 s (48 k-points) on 4 vCPUs (AMD EPYC), summing to 67 s.", "PBEsol+U single point (20 atoms, 175 k-points, spin-polarised): 18 s on 16 vCPUs (AMD EPYC).", "PBEsol+U search for the lowest filling of the orbitals, 2 runs (20 atoms, 12 k-points, spin-polarised, light settings): 11 to 39 s each on 4 vCPUs (AMD EPYC).", "PBEsol+U relaxation (20 atoms, 48 k-points, spin-polarised, 7 steps): 18 s on 16 vCPUs (AMD EPYC).", "PBEsol+U single point with band energies, 2 runs (20 atoms, 175 k-points, spin-polarised): 20 s (bands at 38 k-points) and 30 s (bands at 107 k-points) on 16 vCPUs (AMD EPYC).", "PBEsol+U DFPT Γ-point phonons, permittivity and Born charges with their ground state (20 atoms, 75 k-points, further k-points of its own for the field's response, spin-polarised): 2.2 min on 16 vCPUs (AMD EPYC).", "Together these used 12 vCPU-hours."]}}